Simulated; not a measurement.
{"formula": "Ba2GeS4", "space_group": "P2_1/m", "property": "infrared spectrum", "method": {"name": "r²SCAN+rVV10, from the harmonic vibrations at Γ and the Born charges, with the response to a field in r²SCAN", "program": "dft", "known_error": "In our tests of r²SCAN on 200 measured infrared and Raman lines of 41 crystals, half of the frequencies were within 1.6% and nine in ten within 7%, soft ones worst, but no intensity was compared with a measurement."}, "notes": ["By symmetry, the optical modes are 13Ag + 8Bg, seen in Raman spectra alone; and 7Au + 11Bu, seen in infrared spectra alone.", "Only a few kinds of bond are examined in naming a mode's motion, so it may also stretch others.", "The lines are at their harmonic, transverse frequencies. Stability away from Γ wasn't calculated. Intensities are areas, averaged over directions and for a mole of the formula as it's written. A relative one has the largest as 100, and is null where symmetry forbids the line. Brackets give the direction of the field that is absorbed. Only the main shares of the kinetic energy are given.", "The remaining notes are on the crystal's structure and ground state.", "The gap in r²SCAN+rVV10 is typically 20 to 30% too narrow, by our tests."], "structure": {"cell": {"a": 6.7, "b": 6.789, "c": 8.904, "beta": 109.34}, "sites": [["Ba", "2e", 0.208, 0.25, 0.0417], ["Ba", "2e", 0.2944, 0.25, 0.5795], ["Ge", "2e", 0.7954, 0.25, 0.2143], ["S", "2e", 0.5838, 0.25, 0.3594], ["S", "2e", 0.6386, 0.25, 0.951], ["S", "4f", -0.008, 0.0061, 0.7241]], "relaxed_in": "r²SCAN+rVV10", "starting_structure": "a calculated one from the Open Quantum Materials Database"}, "values": {"infrared_active_lines": 18, "strongest_line_cm-1": 381, "its_intensity_km_per_mol": 402, "total_intensity_km_per_mol": 2043, "highest_polar_longitudinal_frequency_cm-1": 426, "lines": [{"frequency_cm-1": 56, "symmetry": "Ag", "relative_intensity": null, "raman_active": true, "kinetic_energy": "Ba 80%"}, {"frequency_cm-1": 59, "symmetry": "Au (∥ b)", "relative_intensity": 23, "raman_active": false, "kinetic_energy": "Ba 55%, S 38%"}, {"frequency_cm-1": 61, "symmetry": "Au (∥ b)", "relative_intensity": 12, "raman_active": false, "kinetic_energy": "Ba 74%, S 20%"}, {"frequency_cm-1": 61, "symmetry": "Bg", "relative_intensity": null, "raman_active": true, "kinetic_energy": "Ba 91%"}, {"frequency_cm-1": 70, "symmetry": "Bu (⊥ b)", "relative_intensity": 5, "raman_active": false, "kinetic_energy": "Ba 94%"}, {"frequency_cm-1": 75, "symmetry": "Ag", "relative_intensity": null, "raman_active": true, "kinetic_energy": "Ba 64%, Ge 19%, S 17%"}, {"frequency_cm-1": 75, "symmetry": "Bg", "relative_intensity": null, "raman_active": true, "kinetic_energy": "Ba 59%, Ge 23%, S 18%"}, {"frequency_cm-1": 78, "symmetry": "Ag", "relative_intensity": null, "raman_active": true, "kinetic_energy": "Ba 93%"}, {"frequency_cm-1": 87, "symmetry": "Bg", "relative_intensity": null, "raman_active": true, "kinetic_energy": "S 42%, Ba 37%, Ge 21%"}, {"frequency_cm-1": 92, "symmetry": "Ag", "relative_intensity": null, "raman_active": true, "kinetic_energy": "Ba 89%"}, {"frequency_cm-1": 105, "symmetry": "Au (∥ b)", "relative_intensity": 0, "raman_active": false, "kinetic_energy": "S 98%", "motion": "turns GeS₄ groups"}, {"frequency_cm-1": 109, "symmetry": "Bu (⊥ b)", "relative_intensity": 20, "raman_active": false, "kinetic_energy": "Ba 85%"}, {"frequency_cm-1": 111, "symmetry": "Bg", "relative_intensity": null, "raman_active": true, "kinetic_energy": "S 92%", "motion": "turns GeS₄ groups"}, {"frequency_cm-1": 115, "symmetry": "Ag", "relative_intensity": null, "raman_active": true, "kinetic_energy": "Ge 39%, S 34%, Ba 27%", "motion": "shifts GeS₄ groups"}, {"frequency_cm-1": 120, "symmetry": "Bu (⊥ b)", "relative_intensity": 36, "raman_active": false, "kinetic_energy": "Ba 43%, S 34%, Ge 23%"}, {"frequency_cm-1": 123, "symmetry": "Bu (⊥ b)", "relative_intensity": 33, "raman_active": false, "kinetic_energy": "Ba 42%, Ge 34%, S 24%"}, {"frequency_cm-1": 125, "symmetry": "Ag", "relative_intensity": null, "raman_active": true, "kinetic_energy": "S 40%, Ge 37%, Ba 23%", "motion": "shifts GeS₄ groups"}, {"frequency_cm-1": 139, "symmetry": "Au (∥ b)", "relative_intensity": 4, "raman_active": false, "kinetic_energy": "S 70%, Ge 19%", "motion": "turns GeS₄ groups"}, {"frequency_cm-1": 144, "symmetry": "Bg", "relative_intensity": null, "raman_active": true, "kinetic_energy": "S 92%", "motion": "turns GeS₄ groups"}, {"frequency_cm-1": 146, "symmetry": "Bu (⊥ b)", "relative_intensity": 6, "raman_active": false, "kinetic_energy": "S 86%", "motion": "turns GeS₄ groups"}, {"frequency_cm-1": 151, "symmetry": "Ag", "relative_intensity": null, "raman_active": true, "kinetic_energy": "S 87%", "motion": "turns GeS₄ groups"}, {"frequency_cm-1": 176, "symmetry": "Au (∥ b)", "relative_intensity": 10, "raman_active": false, "kinetic_energy": "S 94%", "motion": "bends GeS₄ groups"}, {"frequency_cm-1": 189, "symmetry": "Bg", "relative_intensity": null, "raman_active": true, "kinetic_energy": "S 88%", "motion": "bends GeS₄ groups"}, {"frequency_cm-1": 190, "symmetry": "Au (∥ b)", "relative_intensity": 35, "raman_active": false, "kinetic_energy": "S 88%", "motion": "bends GeS₄ groups"}, {"frequency_cm-1": 194, "symmetry": "Ag", "relative_intensity": null, "raman_active": true, "kinetic_energy": "S 89%", "motion": "bends GeS₄ groups"}, {"frequency_cm-1": 195, "symmetry": "Bu (⊥ b)", "relative_intensity": 16, "raman_active": false, "kinetic_energy": "S 89%", "motion": "bends GeS₄ groups"}, {"frequency_cm-1": 200, "symmetry": "Bg", "relative_intensity": null, "raman_active": true, "kinetic_energy": "S 95%", "motion": "bends GeS₄ groups"}, {"frequency_cm-1": 225, "symmetry": "Bu (⊥ b)", "relative_intensity": 39, "raman_active": false, "kinetic_energy": "S 80%", "motion": "bends GeS₄ groups"}, {"frequency_cm-1": 234, "symmetry": "Ag", "relative_intensity": null, "raman_active": true, "kinetic_energy": "S 81%", "motion": "bends GeS₄ groups"}, {"frequency_cm-1": 246, "symmetry": "Ag", "relative_intensity": null, "raman_active": true, "kinetic_energy": "S 90%", "motion": "bends GeS₄ groups"}, {"frequency_cm-1": 247, "symmetry": "Bu (⊥ b)", "relative_intensity": 35, "raman_active": false, "kinetic_energy": "S 84%", "motion": "bends GeS₄ groups"}, {"frequency_cm-1": 360, "symmetry": "Ag", "relative_intensity": null, "raman_active": true, "kinetic_energy": "S 85%", "motion": "stretches Ge–S"}, {"frequency_cm-1": 368, "symmetry": "Bu (⊥ b)", "relative_intensity": 27, "raman_active": false, "kinetic_energy": "S 92%", "motion": "stretches Ge–S"}, {"frequency_cm-1": 381, "symmetry": "Bu (⊥ b)", "relative_intensity": 100, "raman_active": false, "kinetic_energy": "S 67%, Ge 33%", "motion": "stretches Ge–S antisymmetrically"}, {"frequency_cm-1": 386, "symmetry": "Ag", "relative_intensity": null, "raman_active": true, "kinetic_energy": "S 72%, Ge 28%", "motion": "stretches Ge–S antisymmetrically"}, {"frequency_cm-1": 395, "symmetry": "Au (∥ b)", "relative_intensity": 67, "raman_active": false, "kinetic_energy": "S 66%, Ge 34%", "motion": "stretches Ge–S antisymmetrically"}, {"frequency_cm-1": 396, "symmetry": "Bg", "relative_intensity": null, "raman_active": true, "kinetic_energy": "S 65%, Ge 34%", "motion": "stretches Ge–S antisymmetrically"}, {"frequency_cm-1": 403, "symmetry": "Ag", "relative_intensity": null, "raman_active": true, "kinetic_energy": "S 75%, Ge 25%", "motion": "stretches Ge–S"}, {"frequency_cm-1": 410, "symmetry": "Bu (⊥ b)", "relative_intensity": 39, "raman_active": false, "kinetic_energy": "S 73%, Ge 27%", "motion": "stretches Ge–S antisymmetrically"}]}, "ground_state": {"method": "r²SCAN+rVV10", "program": "dft", "energy_above_hull_meV_per_atom": 0, "magnetic_order": "none"}, "notes_on_the_results": {"notes": ["The Born charges, as means over directions and each element's atoms, are 2.68 for Ba, 2.50 for Ge and −1.97 for S. A line's dipole needn't follow from the mean Born charges, since their principal values run from 2.29 to 3.29 for Ba and from −2.98 to −1.60 for S."]}, "run_times": {"this_property": ["r²SCAN+rVV10 finite-difference Γ-point phonons with their ground state (14 atoms, 48 k-points): 76 s on 16 vCPUs (AMD EPYC).", "r²SCAN DFPT permittivity and Born charges with their ground state (14 atoms, 48 k-points, further k-points of its own for the field's response): 28 s on 16 vCPUs (Intel Xeon).", "Together these used 28 vCPU-minutes."]}}